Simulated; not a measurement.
{"formula": "Ca8Pd2Au", "space_group": "Cm", "property": "plasma frequency and Fermi velocity", "method": {"name": "r²SCAN", "program": "The DFT code and BoltzTraP2 26.3.1", "known_error": "In our tests on 28 metals, its plasma frequencies missed the measured ones by 13% in the median and were mostly too high, most of all in the magnets Fe and FeSn, at 1.7 and 2.6 times the measured."}, "notes": ["BoltzTraP2 interpolated the bands from 1412 irreducible k-points. The sums over the Fermi surface are at 300 K, without spin–orbit coupling. The plasma frequency is Drude's, unscreened. All electrons are taken to have one mean free path λ, which isn't calculated. Correlations that make electrons heavier are left out."], "structure": {"cell": {"a": 8.793, "b": 13.13, "c": 6.299, "beta": 107.75}, "sites": [["Ca", "2a", 0, 0, 0], ["Ca", "2a", 0.2768, 0, 0.6162], ["Ca", "4b", 0.132, 0.2829, 0.7971], ["Ca", "4b", 0.3426, 0.3678, 0.3914], ["Ca", "4b", 0.4295, 0.1341, 0.1962], ["Pd", "4b", 0.1428, 0.1866, 0.3175], ["Au", "2a", 0.6346, 0, 0.9922]], "relaxed_in": "r²SCAN", "starting_structure": "a calculated one from the Alexandria database"}, "values": {"plasma_frequency_eV": 2.56, "rms_fermi_velocity_1e5_m_per_s": 3.56, "resistivity_times_mean_free_path_1e-16_ohm_m2": 28.3, "lowest_plasma_frequency_eV": 2.55, "highest_plasma_frequency_eV": 2.58, "resistivity_times_mean_free_path_along_best_axis_1e-16_ohm_m2": 27.6, "resistivity_times_mean_free_path_along_worst_axis_1e-16_ohm_m2": 29.3}, "ground_state": {"method": "r²SCAN", "program": "dft", "energy_above_hull_meV_per_atom": 75, "magnetic_order": "none"}, "notes_on_the_results": {"notes": ["The plasma frequency is 2.58 eV at 8° from a, 2.56 along b and 2.55 at 8° from the normal to the ab plane, with a root mean square of 2.56. On their own k-mesh, these sums have 0.63 states per eV and atom at the Fermi level.", "The resistivity times λ is 27.6 × 10⁻¹⁶ Ω m² at 13° from c, 28.0 at 13° from the normal to the bc plane and 29.3 along b, with a harmonic mean of 28.3."]}, "run_times": {"this_property": ["r²SCAN single point with band energies, 8 runs (11 atoms, 135 k-points): from 26 s (bands at 69 k-points) to 76 s (bands at 706 k-points) on 16 vCPUs (AMD EPYC), summing to 6.2 min.", "BoltzTraP2, band interpolation and Boltzmann transport, 4 runs (11 atoms): from 2 s (7 bands, 69 irreducible k-points) to 9 s (8 bands, 1,412 irreducible k-points) on 4 vCPUs (AMD EPYC), summing to 16 s.", "Together these used 1.7 vCPU-hours."]}}